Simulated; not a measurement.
{"formula": "CaCuAg2Al2", "space_group": "Cmmm", "property": "orbital make-up of the electronic states", "method": {"name": "r²SCAN, with Löwdin's projections of the states", "program": "our DFT code", "known_error": "In our tests on 61 crystals, our DFT code and VASP agreed within 0.05 eV on a centre and 1 point on a share nine times in ten, but another choice of orbitals often changes a share by 10 to 60% of itself, and typically moves a centre by 0.1 eV, or by 0.3 for an early metal's d and 0.7 for a metal's p."}, "notes": ["Our DFT code projects the states on free atoms' orbitals, made orthogonal by Löwdin's method, and our own script averages over energy, so counts and shares are approximate.", "A shell's centre is the mean energy of the middle 80% of its filled states, over all its element's atoms, and its marks are the means around their 10% and 90% points. Its count includes its share of the bonds, so a formally empty shell has one too.", "Energies are from the Fermi level, and states are counted down to −12 eV, or −17 for Al 3p. A shell may have gaps between its marks, so its centre is a mean and needn't be a level. Weight in a distant band can pull a mark far out, and the centre too.", "Densities of states are of both spins, and are converged to about 5%, except beside narrow peaks and in dips. Those at the Fermi level are averaged over about 0.1 eV, so beside a steep edge they take in its tail.", "The rest of the states lies in shells that aren't named, such as most elements' outer s, or in no orbital, as between the atoms. Most metals' empty p shells aren't projected on, so their neighbours' counts and shares take in part of that weight.", "The empty d shell of Ca is projected on for the shares, and not for the counts.", "The d shell of Ca is wide enough to take in part of the neighbours' states, so its weight at the Fermi level can be too high."], "structure": {"cell": {"a": 5.768, "b": 9.192, "c": 4.171}, "sites": [["Ca", "2a", 0, 0, 0], ["Cu", "2c", 0.5, 0, 0.5], ["Ag", "4f", 0.25, 0.25, 0.5], ["Al", "4i", 0, 0.3505, 0]], "relaxed_in": "r²SCAN", "starting_structure": "a calculated one from the Open Quantum Materials Database"}, "values": {"filled_shells": {"Cu 3d": {"electrons_per_atom": 9.8, "centre_eV": -3.35, "lower_mark_eV": -4.5, "upper_mark_eV": -2.7}, "Ag 4d": {"electrons_per_atom": 9.8, "centre_eV": -5.5, "lower_mark_eV": -6.5, "upper_mark_eV": -4.3}, "Al 3p": {"electrons_per_atom": 2.8, "centre_eV": -3.1, "lower_mark_eV": -6.6, "upper_mark_eV": -0.6}}, "states_at_the_fermi_level_per_eV_per_atom": 0.32, "mean_states_per_eV_per_atom_in_ranges_from_the_fermi_level": {"−1.5 to 0 eV": 0.35, "−0.3 to 0 eV": 0.37, "0 to 0.3 eV": 0.29, "0 to 1.5 eV": 0.32}, "shares_at_the_fermi_level_percent": {"Al 3p": 39, "Ca 3d": 24, "Ag 4d": 5, "Cu 3d": 4, "the rest": 28}, "states_at_the_fermi_level_per_eV_per_atom_of_its_element": {"Ca 3d": 0.46, "Cu 3d": 0.068, "Ag 4d": 0.049, "Al 3p": 0.38}}, "ground_state": {"method": "r²SCAN", "program": "our DFT code", "energy_above_hull_meV_per_atom": 39, "magnetic_order": "none"}, "notes_on_the_results": {"notes": ["Within 1.5 eV of the Fermi level the density of states, per eV and atom and averaged over about 0.1 eV, is highest (0.42) at −0.40 eV. Within 1.5 eV of the Fermi level it is lowest (0.25) at +1.25 eV."]}, "run_times": {"this_property": ["Our DFT code, r²SCAN single point with density of states, 2 runs (6 atoms, 441 k-points, 3,136-point k-mesh for the density of states): 13 to 17 s each on 16 vCPUs (AMD EPYC).", "Of these, the runs added for the analysis of the shells (methods run: r²SCAN) used 4.5 vCPU-minutes.", "Of these, the runs added for the analysis of the Fermi level (methods run: r²SCAN) used 3.5 vCPU-minutes.", "A calculation may also rest on runs that weren't added for it."]}}